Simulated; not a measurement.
{"formula": "Ba8Ag", "space_group": "I4/mmm", "property": "Bader charges", "method": {"name": "r²SCAN, with Bader's analysis of the density", "program": "our DFT code", "known_error": "In our tests on over 100 crystals, our DFT code's and VASP's mean charges of an element differed by 0.01 e in the median, and by about 0.3 e at most, in perchlorates, where our DFT code's match a calculation with all the electrons."}, "notes": ["Sites are numbered by element in the order of the structure's list, and are given only where an element's atoms differ by 0.05 e or more.", "A Bader charge is not an oxidation state: in a salt it's usually smaller, and in an alloy it also counts how the atoms share the space.", "Our own script averages the atoms' charges, and gives any maximum of the density on a bond between two like atoms of a non-metal or metalloid to those atoms."], "caution": "Some of these results are doubtful; see the notes after them.", "values": {"mean_charges_e": null}, "structure": {"cell": {"a": 14.713, "c": 4.739}, "sites": [["Ba", "8h", 0.3571, 0.3571, 0], ["Ba", "8i", 0.335, 0, 0], ["Ag", "2a", 0, 0, 0]], "relaxed_in": "r²SCAN", "starting_structure": "a calculated one from the Alexandria database"}, "ground_state": {"method": "r²SCAN", "program": "our DFT code", "energy_above_hull_meV_per_atom": 67, "magnetic_order": "antiferromagnetic"}, "notes_on_the_results": {"notes": ["A run for this analysis departs from the ground state's: a moment differs by 0.24 μB. So one of the two isn't converged, or they are in different states. For that reason its figures, which follow, don't count as the crystal's values.", "Bader charges, in e, as each element's mean: Ba +0.21 and Ag −1.71.", "Where an element's atoms differ, their charges by site are: Ba1 +0.47 and Ba2 −0.04.", "The atoms' regions have mean volumes, in Å³, of: Ba 56.7 and Ag 59.0.", "The remaining notes are on the crystal's structure and ground state.", "Only some starts reach its moments, and DFT often gives such a metal moments that the real one lacks, so this one's may not be real."]}, "run_times": {"this_property": ["Our DFT code, r²SCAN single point with Bader charges (18 atoms, 96 k-points, spin-polarised): 9.9 min on 16 vCPUs (AMD EPYC)."]}}